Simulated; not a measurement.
{"formula": "Y2ZnSe4", "space_group": "Fd-3m", "property": "point defect", "of": {"defect": "Li on Zn's site"}, "method": {"name": "r²SCAN+rVV10 supercell at one k-point, searched from several starting structures in PBEsol, corrected for its size, and set against HSE06's band edges", "program": "VASP 6.6.1, with our DFT code for the band edges and the permittivity, and pydefect 0.10.1 for the correction", "known_error": "Twenty-four acceptors' levels were 0.26 eV from measured ones on average, and mostly too deep; formation energies were 0.5 eV off for Schottky and Frenkel pairs, nearly all in halides, and a like calculation of neutral oxygen vacancies was 0.8 eV off."}, "notes": ["Charges from +1 to −1 were calculated, in a supercell of 56 atoms whose images lie 11.4 Å apart. There, at one mean-value k-point, away from Γ, VASP relaxed eight defect structures with PBEsol, and then, with r²SCAN+rVV10, the best at each charge that the defect held. A relaxation stops, often at its first step in the second functional, once it is predicted to gain under 4 meV more in the first or 8 meV in the second, and that gain is counted. One that runs out of steps may have up to 50 meV left. The size correction (after Kumagai and Oba) uses a static permittivity of 14.6.", "Only the nearest neighbours are listed, so longer bonds may be left out.", "The remaining notes are on the crystal's structure and ground state.", "A real form can lie above another if it is made at high pressure or temperature. DFT can also misrank two forms, as r²SCAN puts rutile above anatase, and hcp Co above bcc."], "caution": "Some of these results are doubtful; see the notes after them.", "values": {"host_band_gap_eV": 1.06, "stable_charges": [0, -1], "transition_levels": [{"charges": "0/-1", "above_valence_band_eV": 0.05, "below_conduction_band_eV": 1.01, "kind": "shallow acceptor"}], "formation_energy_with_fermi_level_at_valence_band_top_eV": {"0": 0.86, "-1": 0.91}, "formation_energy_with_fermi_level_in_mid_gap_eV": 0.38, "growth_for_these_energies": {"favours_the_defect": "most", "chemical_potentials_from_elements_at_0_K_eV": {"Li": -2.26, "Zn": -1.42}, "in_equilibrium_with": ["the phases into which the crystal would decompose, in its place", "solid Y₂Se₃ from the Materials Project", "solid ZnSe from the Materials Project", "solid Y₈Se₁₅ (structure by analogy)", "solid LiYSe₂ from the Materials Project"]}}, "structure": {"origin_choice": 2, "cell": {"a": 11.412}, "sites": [["Y", "16c", 0, 0, 0], ["Zn", "8b", 0.375, 0.375, 0.375], ["Se", "32e", 0.2492, 0.2492, 0.2492]], "relaxed_in": "r²SCAN+rVV10", "starting_structure": "a calculated one from the Materials Project"}, "ground_state": {"method": "r²SCAN+rVV10", "program": "our DFT code", "energy_above_hull_meV_per_atom": 47, "magnetic_order": "none"}, "notes_on_the_results": {"notes": ["Aligned by the mean electrostatic potential, HSE06's valence-band top lies 0.28 eV below r²SCAN+rVV10's, and its conduction-band bottom 0.16 eV above r²SCAN+rVV10's, whose gap is 0.62 eV with the supercell's settings. Unless it is said below, a deep level stays put while those edges move, so its depth changes by that edge's shift.", "The level (0/−1) is shallow: no deeper state of its hole was found by a search that began in PBEsol, and a hydrogen-like model with a calculated band mass of 0.8 free-electron masses binds it by roughly 0.051 eV.", "At a charge of −1, it has 4 Se at 2.56 to 2.59 Å, where Zn had 4 Se at 2.49 Å.", "These energies put the crystal 47 meV per atom above its competing phases of other formulas, so it is taken as level with them, which narrows the chemical potentials' range or fixes them.", "With the Fermi level less than 0.15 eV below the conduction-band bottom its energy is below zero, so it would form until it had pushed the Fermi level back.", "The remaining notes are on the crystal's structure and ground state.", "Another structure of this formula, one built by analogy with a form of Y₂ZnS₄, in space group Pnma, lies 24 meV per atom below the crystal.", "At its size, the gap in r²SCAN+rVV10 is typically 20 to 40% too narrow, by our tests, and can be under half the real one."]}, "run_times": {"this_property": ["Our DFT code, r²SCAN single point, 2 runs (14 atoms): 7 s (3×3×3 k-mesh) and 12 s (5×5×5 k-mesh) on 4 vCPUs (AMD EPYC).", "Our DFT code, r²SCAN single point with band energies, 2 runs (14 atoms, 4×4×4 k-mesh): 11 s (bands at 2 k-points) and 21 s (bands at 32 k-points) on 4 vCPUs (AMD EPYC).", "Our DFT code, HSE06 single point (14 atoms, 4×4×4 k-mesh): 40 s on 16 vCPUs (Intel Xeon).", "Our DFT code, r²SCAN single point with band energies (14 atoms, 4×4×4 k-mesh, bands at 4 k-points): 13 s on 4 vCPUs (Intel Xeon).", "Our DFT code, r²SCAN DFPT Γ-point phonons, permittivity and Born charges with their ground state (14 atoms, 5×5×5 k-mesh, 7×7×7 k-mesh for the density and further k-points of its own for the field's response): 74 s on 16 vCPUs (AMD EPYC).", "pydefect, finite-size charge corrections, 7 runs: 2 s each on 4 vCPUs (Intel Xeon), summing to 14 s.", "Its runs, timed or not, include those on the perfect crystal, and any on an element, but not those behind its hull of competing phases."]}}